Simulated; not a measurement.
{"formula": "Hf6MoSb2", "space_group": "P-62m", "property": "orbital make-up of the electronic states", "method": {"name": "r²SCAN, with Löwdin's projections of the states", "program": "our DFT code", "known_error": "In our tests on 61 crystals, our DFT code and VASP agreed within 0.05 eV on a centre and 1 point on a share nine times in ten, but another choice of orbitals often changes a share by 10 to 60% of itself, and typically moves a centre by 0.1 eV, or by 0.3 for an early metal's d and 0.7 for a metal's p."}, "notes": ["Our DFT code projects the states on free atoms' orbitals, made orthogonal by Löwdin's method, and our own script averages over energy, so counts and shares are approximate.", "A shell's centre is the mean energy of the middle 80% of its filled states, over all its element's atoms, and its marks are the means around their 10% and 90% points. Its count includes its share of the bonds, so a formally empty shell has one too.", "Energies are from the Fermi level, and states are counted down to −17 eV. A shell may have gaps between its marks, so its centre is a mean and needn't be a level. Weight in a distant band can pull a mark far out, and the centre too.", "Densities of states are of both spins, and are converged to about 5%, except beside narrow peaks and in dips. Those at the Fermi level are averaged over about 0.1 eV, so beside a steep edge they take in its tail.", "The rest of the states lies in shells that aren't named, such as most elements' outer s, or in no orbital, as between the atoms. Most metals' empty p shells aren't projected on, so their neighbours' counts and shares take in part of that weight.", "These states are calculated without spin–orbit coupling, which would split Hf 5d and Sb 5p."], "values": {"filled_shells": {"Hf 5d": {"electrons_per_atom": 3.1, "centre_eV": -2.02, "lower_mark_eV": -5.1, "upper_mark_eV": -0.4}, "Mo 4d": {"electrons_per_atom": 5.5, "centre_eV": -2.21, "lower_mark_eV": -3.3, "upper_mark_eV": -0.8}, "Sb 5s": {"electrons_per_atom": 1.4, "centre_eV": -10.57, "lower_mark_eV": -11.4, "upper_mark_eV": -7.4}, "Sb 5p": {"electrons_per_atom": 3.6, "centre_eV": -3.93, "lower_mark_eV": -5.8, "upper_mark_eV": -1.6}}, "states_at_the_fermi_level_per_eV_per_atom": 0.55, "mean_states_per_eV_per_atom_in_ranges_from_the_fermi_level": {"−1.5 to 0 eV": 0.83, "−0.3 to 0 eV": 0.75, "0 to 0.3 eV": 0.66, "0 to 1.5 eV": 0.65}, "shares_at_the_fermi_level_percent": {"Hf 5d": 75, "Mo 4d": 11, "Sb 5p": 3, "the rest": 11}, "states_at_the_fermi_level_per_eV_per_atom_of_its_element": {"Hf 5d": 0.62, "Mo 4d": 0.56, "Sb 5s": 0.005, "Sb 5p": 0.065}}, "structure": {"cell": {"a": 7.777, "c": 3.663}, "sites": [["Hf", "3f", 0.3979, 0, 0], ["Hf", "3g", 0.7506, 0, 0.5], ["Mo", "1a", 0, 0, 0], ["Sb", "2d", "1/3", "2/3", 0.5]], "relaxed_in": "r²SCAN", "starting_structure": "a calculated one from the Open Quantum Materials Database"}, "ground_state": {"method": "r²SCAN", "program": "our DFT code", "energy_above_hull_meV_per_atom": 43, "magnetic_order": "none"}, "notes_on_the_results": {"notes": ["Within 1.5 eV of the Fermi level the density of states, per eV and atom and averaged over about 0.1 eV, is highest (1.12) at −1.15 eV. It stays above half of that from −1.58 to −0.03 eV, which reaches beyond those 1.5 eV. Within 1.5 eV of the Fermi level it is lowest (0.48) at +0.10 eV."]}, "run_times": {"this_property": ["Our DFT code, r²SCAN single point with density of states (9 atoms, 360 k-points, 1,800-point k-mesh for the density of states): 35 s on 16 vCPUs (AMD EPYC)."]}}